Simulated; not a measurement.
{"formula": "RuRh3Pt12", "space_group": "P4/mmm", "property": "Bader charges", "method": {"name": "r²SCAN, with Bader's analysis of the density", "program": "our DFT code", "known_error": "In our tests on over 100 crystals, our DFT code's and VASP's mean charges of an element differed by 0.01 e in the median, and by about 0.3 e at most, in perchlorates, where our DFT code's match a calculation with all the electrons."}, "notes": ["Sites are numbered by element in the order of the structure's list, and are given only where an element's atoms differ by 0.05 e or more.", "A Bader charge is not an oxidation state: in a salt it's usually smaller, and in an alloy it also counts how the atoms share the space.", "Our own script averages the atoms' charges, and gives any maximum of the density on a bond between two like atoms of a non-metal or metalloid to those atoms.", "Electrons between the atoms, as in an electride, count as an atom's unless the density has a maximum there.", "The values leave out spin–orbit coupling.", "The remaining notes are on the crystal's structure and ground state.", "The magnetic orders were compared without spin–orbit coupling, which is strong on Ru, and can change which is lowest.", "r²SCAN can give a metal moments that are too large, or that the real one lacks, and can choose the wrong order."], "values": {"mean_charges_e": {"Ru": 0.58, "Rh": 0.26, "Pt": -0.11}, "charges_of_unlike_sites_e": {"Pt1": -0.16, "Pt2": -0.09, "Pt3": -0.1, "Pt4": -0.14, "Pt5": -0.09}, "mean_basin_volumes_Å3": {"Ru": 13.1, "Rh": 13.4, "Pt": 15.5}}, "structure": {"cell": {"a": 3.912, "c": 15.619}, "sites": [["Ru", "1a", 0, 0, 0], ["Rh", "1b", 0, 0, 0.5], ["Rh", "2g", 0, 0, 0.2507], ["Pt", "1c", 0.5, 0.5, 0], ["Pt", "1d", 0.5, 0.5, 0.5], ["Pt", "2h", 0.5, 0.5, 0.2499], ["Pt", "4i", 0, 0.5, 0.1242], ["Pt", "4i", 0, 0.5, 0.3752]], "relaxed_in": "r²SCAN", "starting_structure": "a calculated one from the Alexandria database"}, "ground_state": {"method": "r²SCAN", "program": "our DFT code", "energy_above_hull_meV_per_atom": 21, "magnetic_order": "antiferromagnetic"}, "run_times": {"this_property": ["Our DFT code, r²SCAN single point with Bader charges (32 atoms, 432 k-points, spin-polarised): 10 min on 16 vCPUs (Intel Xeon)."]}}